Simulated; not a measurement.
{"material": "Ta on 4H-SiC(000-1)", "family": "contacts to silicon carbide", "design": {"semiconductor": "4H-SiC", "face": "(000-1)", "contact": "Ta"}, "name": "Ta on 4H-SiC(000-1)", "semiconductor": "4H-SiC", "semiconductor_face": "(000-1)", "contact": "Ta", "contact_structure": "bcc", "contact_space_group": "Im-3m", "spin": "none, so any magnetic order is left out", "terminating_element": null, "segregated_element": null, "method": "Periodic cells of alternating semiconductor and contact, each with two interfaces and its own orientation of the contact, which takes the strain. The learned potential PET-MAD chose each cell's endings and arrangement. Our DFT code then relaxed all but the semiconductor's middle in r²SCAN (PAW, 480 eV). A barrier joins r²SCAN's Fermi level to the bulk's HSE06 band edges through the electrostatic potential in that middle, with spin–orbit coupling in the valence edge. It is the named face's, and the interface energy is the mean of that face's and the opposite one's. The interface energy is against the bulk semiconductor and the strained contact, whose strain energy is the learned potential's, at the chemical potentials given, and against the pure element for any added atoms. A relaxation has settled once its forces are under 0.12 eV/Å and the next step promises under 0.03 eV, or once they are under 0.35 eV/Å and two steps have gained under 0.03 eV.", "check_against_measurements": {"summary": "This method failed its comparison with measurements on such contacts. Against 8 published barriers of cleanly laid or reacted contacts on bare 6H-SiC, it was 0.39 eV off (root mean square), and 0.18 eV too high on average. Seven more, on oxygen-covered 3C-SiC, were 0.71 eV too low. Over all 15, the difference between two contacts was 0.51 eV off, which is worse than the 0.41 eV of predicting none, and had the right sign in only 12 of 23 pairs that differ by 0.2 eV or more. Most compounds, and interface energies, are unchecked. The calculated gaps are 0.11 to 0.14 eV under the measured ones in Hara's thesis (Kyoto University). So these values are this method's, and aren't known to be a real contact's.", "properties": {}}, "notes": ["on this polar face the barrier is rough, as the potential's slope in the semiconductor's middle is followed in a straight line to the face", "every interface is clean and at 0 K; the search lets the outer 3 to 4 Å of each crystal mix, which for a reactive metal can take up most or all of the contact, as that may be only 11 Å thick", "the search is short and can miss the lowest arrangement, and the barriers have no image lowering or band bending", "the k-mesh is shifted to leave out the zone's centre, so states at a band's very edge aren't sampled; a negative barrier means that the Fermi level lies in the band, and its size is rough", "VASP supplied the band edges' small steps from the k-mesh to the true extrema, and the spin–orbit shift", "the search could add or remove outer atoms, so the element that meets the contact needn't be the one that usually ends this face"], "electron_barrier_eV": 0.61, "hole_barrier_eV": 2.53, "hse06_band_gap_eV": 3.14, "interface_energy_J_per_m2": 0.95, "values_are": "means over the cells", "cells_without_a_result": 0, "barrier_standard_error_eV": 0.41, "barrier_standard_error_is": "from these cells' scatter", "chemical_potentials_against_the_elements_eV": {"Si": -0.36, "C": -0.36, "Ta": 0.0}, "cells": [{"contact_face": "(110)", "contact_strains_percent": [-1.0, -4.8], "area_angstrom2": 65.5, "formula": "C65Si72Ta53", "electron_barrier_eV": 1.02, "hole_barrier_eV": 2.11, "interface_energy_J_per_m2": 0.91, "rough_electron_barrier_at_the_opposite_face_eV": 0.71, "k_mesh": [6, 2, 1], "largest_force_eV_per_angstrom": 0.076, "relaxation_settled": true, "thickest_mixed_layer_angstrom": 1.2, "contact_atoms": 53, "contact_atoms_over_3.6_angstrom_from_the_semiconductors": 32, "structure_from_the_learned_potential": {"lattice_angstrom": [[4.614, 2.664, 0.0], [-6.152, 10.655, 0.0], [1.235, -1.247, 36.19]], "species": ["Ta", "Ta", "Ta", "Ta", "Ta", "Ta", "Ta", "Ta", "Ta", "C", "Ta", "Ta", "Ta", "Ta", "Ta", "Ta", "Ta", "Ta", "Si", "Si", "Si", "Si", "Si", "Si", "Si", "Si", "C", "C", "C", "C", "C", "C", "C", "C", "Si", "Si", "Si", "Si", "Si", "Si", "Si", "Si", "C", "C", "C", "C", "C", "C", "C", "C", "Si", "Si", "Si", "Si", "Si", "Si", "Si", "Si", "C", "C", "C", "C", "C", "C", "C", "C", "Si", "Si", "Si", "Si", "Si", "Si", "Si", "Si", "C", "C", "C", "C", "C", "C", "C", "C", "Si", "Si", "Si", "Si", "Si", "Si", "Si", "Si", "C", "C", "C", "C", "C", "C", "C", "C", "Si", "Si", "Si", "Si", "Si", "Si", "Si", "Si", "C", "C", "C", "C", "C", "C", "C", "C", "Si", "Si", "Si", "Si", "Si", "Si", "Si", "Si", "C", "C", "C", "C", "C", "C", "C", "C", "Si", "Si", "Si", "Si", "Si", "Si", "Si", "Si", "C", "C", "C", "C", "C", "C", "C", "C", "Si", "Si", "Si", "Si", "Si", "Si", "Si", "Si", "Ta", "Ta", "Ta", "Ta", "Ta", "Ta", "Ta", "Ta", "Ta", "Ta", "Ta", "Ta", "Ta", "Ta", "Ta", "Ta", "Ta", "Ta", "Ta", "Ta", "Ta", "Ta", "Ta", "Ta", "Ta", "Ta", "Ta", "Ta", "Ta", "Ta", "Ta", "Ta", "Ta", "Ta", "Ta", "Ta"], "cartesian_positions_angstrom": [[-3.26, 10.833, -14.961], [-1.013, 4.411, -14.856], [4.286, 2.663, -14.892], [0.32, 6.741, -14.814], [2.307, 4.766, -14.812], [-4.677, 8.526, -14.793], [-2.909, 6.43, -14.761], [-1.474, 8.809, -14.75], [1.065, 2.389, -14.766], [2.881, 1.762, -13.554], [1.698, 6.366, -12.42], [-1.651, 11.422, -12.43], [-1.415, 6.33, -12.404], [-3.096, 8.794, -12.402], [0.058, 8.904, -12.381], [0.05, 3.653, -12.399], [-4.691, 11.409, -12.359], [3.028, 3.498, -12.358], [0.045, 5.361, -10.369], [-1.52, 2.685, -10.367], [-3.034, 5.361, -10.358], [-0.014, 10.658, -10.357], [-1.523, 8.015, -10.35], [1.512, 2.649, -10.362], [-3.105, 10.626, -10.353], [-1.585, 13.276, -10.35], [-4.65, 11.518, -9.779], [3.055, 3.554, -9.774], [0.011, 3.572, -9.763], [-1.501, 6.239, -9.757], [0.018, 8.89, -9.756], [1.569, 6.244, -9.756], [-1.569, 11.515, -9.755], [-3.086, 8.869, -9.752], [3.067, 3.557, -7.873], [-4.628, 11.537, -7.873], [0.003, 3.564, -7.866], [-1.523, 6.226, -7.86], [0.008, 8.883, -7.859], [1.549, 6.23, -7.86], [-3.079, 8.874, -7.858], [-1.549, 11.533, -7.859], [-3.087, 12.431, -7.271], [-0.006, 1.78, -7.27], [-4.622, 9.763, -7.264], [1.54, 4.449, -7.262], [-1.54, 9.762, -7.258], [-3.069, 7.103, -7.255], [-1.53, 4.45, -7.257], [0.01, 7.111, -7.254], [-3.08, 12.432, -5.353], [-0.002, 1.778, -5.353], [-1.538, 9.767, -5.347], [-4.616, 9.768, -5.35], [0.002, 7.105, -5.345], [-3.074, 7.104, -5.345], [1.539, 4.443, -5.35], [-1.535, 4.443, -5.348], [-1.541, 11.544, -4.731], [1.535, 0.889, -4.732], [0.0, 8.88, -4.727], [-3.077, 8.88, -4.729], [1.54, 6.218, -4.728], [-1.536, 6.217, -4.727], [3.075, 3.552, -4.732], [0.002, 3.553, -4.73], [-1.538, 11.543, -2.832], [1.538, 0.888, -2.832], [0.0, 8.879, -2.832], [-3.076, 8.879, -2.832], [1.538, 6.215, -2.832], [-1.538, 6.215, -2.832], [3.076, 3.552, -2.832], [0.0, 3.552, -2.832], [0.0, 10.655, -2.209], [-3.076, 10.655, -2.209], [-3.076, 5.327, -2.209], [-1.538, 7.991, -2.209], [-1.538, 2.664, -2.209], [0.0, 5.327, -2.209], [0.0, 0.0, -2.209], [1.538, 2.664, -2.209], [0.0, 10.655, -0.315], [-3.076, 10.655, -0.315], [-3.076, 5.327, -0.315], [-1.538, 7.991, -0.315], [-1.538, 2.664, -0.315], [0.0, 5.327, -0.315], [0.0, 0.0, -0.315], [1.538, 2.664, -0.315], [-1.538, 11.543, 0.315], [1.538, 0.888, 0.315], [0.0, 8.879, 0.315], [-3.076, 8.879, 0.315], [1.538, 6.215, 0.315], [-1.538, 6.215, 0.315], [3.076, 3.552, 0.315], [0.0, 3.552, 0.315], [-1.538, 11.543, 2.203], [1.538, 0.888, 2.203], [0.0, 8.879, 2.203], [-3.076, 8.879, 2.203], [1.538, 6.215, 2.203], [-1.538, 6.215, 2.203], [3.076, 3.552, 2.203], [0.0, 3.552, 2.203], [-3.076, 12.431, 2.826], [0.0, 1.776, 2.826], [-1.538, 9.767, 2.826], [-4.614, 9.767, 2.826], [0.0, 7.103, 2.826], [-3.076, 7.103, 2.826], [1.538, 4.44, 2.826], [-1.538, 4.44, 2.826], [-3.068, 12.442, 4.705], [0.009, 1.787, 4.706], [-1.55, 9.76, 4.719], [-4.619, 9.767, 4.712], [-0.003, 7.091, 4.721], [-3.086, 7.09, 4.72], [1.547, 4.443, 4.715], [-1.533, 4.435, 4.721], [-1.545, 11.544, 5.354], [1.547, 0.901, 5.33], [-0.017, 8.863, 5.362], [-3.094, 8.865, 5.359], [1.544, 6.212, 5.373], [-1.544, 6.204, 5.369], [3.093, 3.564, 5.348], [0.015, 3.557, 5.364], [1.559, 0.919, 7.192], [3.122, 3.581, 7.221], [-1.555, 11.546, 7.23], [-3.125, 8.845, 7.234], [-0.044, 8.841, 7.24], [-1.555, 6.188, 7.252], [0.042, 3.566, 7.247], [1.551, 6.208, 7.257], [-3.106, 10.636, 7.823], [0.046, 0.029, 7.835], [-0.068, 10.611, 7.864], [-1.598, 7.957, 7.873], [1.606, 2.698, 7.864], [-1.49, 2.688, 7.876], [1.51, 7.976, 7.885], [0.011, 5.332, 7.895], [-3.261, 10.551, 9.667], [-5.854, 10.805, 9.686], [-0.303, 10.497, 9.718], [-1.749, 7.923, 9.738], [1.823, 2.799, 9.737], [-1.372, 2.688, 9.757], [1.446, 8.007, 9.761], [0.04, 5.334, 9.781], [-2.01, 9.704, 11.674], [3.513, 3.454, 11.679], [-3.381, 7.305, 11.683], [-0.165, 7.59, 11.699], [0.26, 3.178, 11.702], [-4.008, 11.769, 11.717], [1.66, 5.529, 11.735], [-1.57, 5.228, 11.734], [-5.28, 9.393, 11.72], [-0.43, 9.837, 14.112], [-1.804, 7.466, 14.123], [1.924, 3.303, 14.128], [-3.673, 9.539, 14.118], [-2.331, 11.899, 14.116], [1.427, 7.756, 14.144], [-1.319, 3.01, 14.142], [0.553, 0.942, 14.131], [0.052, 5.382, 14.149], [3.56, 3.462, 16.544], [-3.953, 11.754, 16.527], [-5.316, 9.386, 16.519], [1.673, 5.53, 16.557], [0.307, 3.163, 16.554], [-0.197, 7.601, 16.551], [-1.57, 5.233, 16.563], [-2.062, 9.678, 16.521], [-3.433, 7.306, 16.532], [1.932, 3.302, 18.956], [0.589, 0.95, 18.962], [-2.317, 11.911, 18.927], [0.023, 5.36, 18.984], [-1.341, 2.992, 18.97], [-1.819, 7.457, 18.985], [1.409, 7.731, 18.984], [-3.677, 9.546, 18.894], [-0.418, 9.837, 18.933]]}, "structure_relaxed_in_r2scan": {"lattice_angstrom": [[4.614, 2.664, 0.0], [-6.152, 10.655, 0.0], [1.209, -1.314, 36.222]], "species": ["Ta", "Ta", "Ta", "Ta", "Ta", "Ta", "Ta", "Ta", "Ta", "C", "Ta", "Ta", "Ta", "Ta", "Ta", "Ta", "Ta", "Ta", "Si", "Si", "Si", "Si", "Si", "Si", "Si", "Si", "C", "C", "C", "C", "C", "C", "C", "C", "Si", "Si", "Si", "Si", "Si", "Si", "Si", "Si", "C", "C", "C", "C", "C", "C", "C", "C", "Si", "Si", "Si", "Si", "Si", "Si", "Si", "Si", "C", "C", "C", "C", "C", "C", "C", "C", "Si", "Si", "Si", "Si", "Si", "Si", "Si", "Si", "C", "C", "C", "C", "C", "C", "C", "C", "Si", "Si", "Si", "Si", "Si", "Si", "Si", "Si", "C", "C", "C", "C", "C", "C", "C", "C", "Si", "Si", "Si", "Si", "Si", "Si", "Si", "Si", "C", "C", "C", "C", "C", "C", "C", "C", "Si", "Si", "Si", "Si", "Si", "Si", "Si", "Si", "C", "C", "C", "C", "C", "C", "C", "C", "Si", "Si", "Si", "Si", "Si", "Si", "Si", "Si", "C", "C", "C", "C", "C", "C", "C", "C", "Si", "Si", "Si", "Si", "Si", "Si", "Si", "Si", "Ta", "Ta", "Ta", "Ta", "Ta", "Ta", "Ta", "Ta", "Ta", "Ta", "Ta", "Ta", "Ta", "Ta", "Ta", "Ta", "Ta", "Ta", "Ta", "Ta", "Ta", "Ta", "Ta", "Ta", "Ta", "Ta", "Ta", "Ta", "Ta", "Ta", "Ta", "Ta", "Ta", "Ta", "Ta", "Ta"], "cartesian_positions_angstrom": [[-3.235, 10.892, -15.006], [-0.941, 4.551, -14.813], [4.304, 2.749, -14.879], [0.366, 6.868, -14.859], [2.388, 4.888, -14.81], [-4.684, 8.608, -14.8], [-2.888, 6.544, -14.788], [-1.461, 8.887, -14.775], [1.118, 2.486, -14.788], [2.878, 1.8, -13.58], [1.646, 6.3, -12.464], [-1.635, 11.448, -12.486], [-1.423, 6.311, -12.446], [-3.092, 8.834, -12.435], [0.067, 8.919, -12.41], [0.006, 3.572, -12.404], [-4.71, 11.413, -12.407], [2.989, 3.508, -12.359], [0.033, 5.342, -10.399], [-1.542, 2.682, -10.383], [-3.041, 5.335, -10.391], [-0.011, 10.656, -10.398], [-1.526, 7.993, -10.392], [1.508, 2.638, -10.378], [-3.09, 10.623, -10.388], [-1.583, 13.268, -10.379], [-4.642, 11.507, -9.773], [3.055, 3.545, -9.76], [0.001, 3.554, -9.748], [-1.513, 6.221, -9.75], [0.013, 8.882, -9.764], [1.551, 6.229, -9.731], [-1.562, 11.514, -9.74], [-3.08, 8.865, -9.755], [3.065, 3.548, -7.875], [-4.627, 11.526, -7.878], [0.0, 3.551, -7.865], [-1.528, 6.215, -7.867], [0.005, 8.875, -7.874], [1.542, 6.218, -7.856], [-3.077, 8.868, -7.869], [-1.548, 11.526, -7.862], [-3.088, 12.422, -7.259], [-0.006, 1.769, -7.256], [-4.62, 9.754, -7.254], [1.537, 4.438, -7.246], [-1.539, 9.754, -7.249], [-3.073, 7.096, -7.251], [-1.533, 4.44, -7.244], [0.003, 7.104, -7.244], [-3.081, 12.424, -5.355], [-0.003, 1.77, -5.354], [-1.539, 9.759, -5.351], [-4.616, 9.761, -5.353], [0.0, 7.101, -5.349], [-3.075, 7.098, -5.352], [1.537, 4.435, -5.349], [-1.537, 4.437, -5.348], [-1.541, 11.538, -4.726], [1.535, 0.882, -4.725], [0.0, 8.876, -4.721], [-3.078, 8.874, -4.724], [1.538, 6.212, -4.722], [-1.537, 6.212, -4.721], [3.074, 3.545, -4.725], [-0.0, 3.546, -4.723], [-1.538, 11.543, -2.832], [1.538, 0.888, -2.832], [0.0, 8.879, -2.832], [-3.076, 8.879, -2.832], [1.538, 6.215, -2.832], [-1.538, 6.215, -2.832], [3.076, 3.552, -2.832], [0.0, 3.552, -2.832], [0.0, 10.655, -2.209], [-3.076, 10.655, -2.209], [-3.076, 5.327, -2.209], [-1.538, 7.991, -2.209], [-1.538, 2.664, -2.209], [0.0, 5.327, -2.209], [0.0, 0.0, -2.209], [1.538, 2.664, -2.209], [0.0, 10.655, -0.315], [-3.076, 10.655, -0.315], [-3.076, 5.327, -0.315], [-1.538, 7.991, -0.315], [-1.538, 2.664, -0.315], [0.0, 5.327, -0.315], [0.0, 0.0, -0.315], [1.538, 2.664, -0.315], [-1.538, 11.543, 0.315], [1.538, 0.888, 0.315], [0.0, 8.879, 0.315], [-3.076, 8.879, 0.315], [1.538, 6.215, 0.315], [-1.538, 6.215, 0.315], [3.076, 3.552, 0.315], [0.0, 3.552, 0.315], [-1.538, 11.543, 2.203], [1.538, 0.888, 2.203], [0.0, 8.879, 2.203], [-3.076, 8.879, 2.203], [1.538, 6.215, 2.203], [-1.538, 6.215, 2.203], [3.076, 3.552, 2.203], [0.0, 3.552, 2.203], [-3.076, 12.431, 2.826], [0.0, 1.776, 2.826], [-1.538, 9.767, 2.826], [-4.614, 9.767, 2.826], [0.0, 7.103, 2.826], [-3.076, 7.103, 2.826], [1.538, 4.44, 2.826], [-1.538, 4.44, 2.826], [-3.068, 12.436, 4.712], [0.009, 1.784, 4.712], [-1.547, 9.756, 4.727], [-4.618, 9.764, 4.718], [-0.004, 7.089, 4.729], [-3.083, 7.086, 4.727], [1.546, 4.441, 4.721], [-1.535, 4.432, 4.728], [-1.544, 11.539, 5.351], [1.547, 0.897, 5.327], [-0.013, 8.859, 5.361], [-3.092, 8.861, 5.352], [1.542, 6.209, 5.368], [-1.543, 6.2, 5.369], [3.092, 3.56, 5.339], [0.014, 3.554, 5.356], [1.562, 0.909, 7.201], [3.122, 3.575, 7.223], [-1.548, 11.536, 7.242], [-3.116, 8.839, 7.24], [-0.037, 8.837, 7.254], [-1.554, 6.185, 7.268], [0.04, 3.564, 7.25], [1.552, 6.206, 7.268], [-3.1, 10.631, 7.823], [0.044, 0.021, 7.828], [-0.056, 10.607, 7.864], [-1.591, 7.952, 7.877], [1.604, 2.689, 7.844], [-1.488, 2.678, 7.866], [1.512, 7.968, 7.893], [0.013, 5.325, 7.89], [-3.253, 10.541, 9.681], [-5.905, 10.801, 9.694], [-0.27, 10.496, 9.74], [-1.743, 7.941, 9.762], [1.783, 2.764, 9.725], [-1.37, 2.665, 9.752], [1.452, 7.971, 9.788], [0.048, 5.309, 9.786], [-2.028, 9.718, 11.694], [3.493, 3.503, 11.68], [-3.383, 7.324, 11.717], [-0.169, 7.626, 11.737], [0.256, 3.24, 11.702], [-4.018, 11.799, 11.7], [1.663, 5.603, 11.735], [-1.558, 5.284, 11.76], [-5.295, 9.412, 11.71], [-0.443, 9.877, 14.153], [-1.81, 7.497, 14.168], [1.917, 3.338, 14.14], [-3.688, 9.578, 14.141], [-2.336, 11.934, 14.136], [1.426, 7.788, 14.183], [-1.325, 3.042, 14.161], [0.554, 0.974, 14.133], [0.051, 5.414, 14.192], [3.564, 3.497, 16.545], [-3.944, 11.792, 16.541], [-5.322, 9.408, 16.535], [1.672, 5.562, 16.572], [0.305, 3.194, 16.55], [-0.206, 7.628, 16.572], [-1.572, 5.266, 16.582], [-2.075, 9.704, 16.541], [-3.438, 7.332, 16.56], [1.937, 3.342, 18.952], [0.609, 0.999, 18.961], [-2.307, 11.956, 18.941], [0.03, 5.368, 18.98], [-1.327, 3.012, 18.963], [-1.84, 7.476, 19.0], [1.401, 7.728, 18.986], [-3.69, 9.579, 18.906], [-0.427, 9.852, 18.918]]}}, {"contact_face": "(110)", "contact_strains_percent": [-0.3, -6.9], "area_angstrom2": 57.4, "formula": "C63Si63Ta46", "electron_barrier_eV": 0.19, "hole_barrier_eV": 2.94, "interface_energy_J_per_m2": 0.98, "rough_electron_barrier_at_the_opposite_face_eV": 0.83, "k_mesh": [6, 4, 1], "largest_force_eV_per_angstrom": 0.109, "relaxation_settled": true, "thickest_mixed_layer_angstrom": 0.0, "contact_atoms": 46, "contact_atoms_over_3.6_angstrom_from_the_semiconductors": 32, "structure_from_the_learned_potential": {"lattice_angstrom": [[4.614, 2.664, 0.0], [-7.689, 7.991, 0.0], [-3.384, 0.334, 36.554]], "species": ["Ta", "Ta", "Ta", "Ta", "Ta", "Ta", "Ta", "Ta", "Ta", "Ta", "Ta", "Ta", "Ta", "Ta", "Ta", "Si", "Si", "Si", "Si", "Si", "Si", "Si", "C", "C", "C", "C", "C", "C", "C", "Si", "Si", "Si", "Si", "Si", "Si", "Si", "C", "C", "C", "C", "C", "C", "C", "Si", "Si", "Si", "Si", "Si", "Si", "Si", "C", "C", "C", "C", "C", "C", "C", "Si", "Si", "Si", "Si", "Si", "Si", "Si", "C", "C", "C", "C", "C", "C", "C", "Si", "Si", "Si", "Si", "Si", "Si", "Si", "C", "C", "C", "C", "C", "C", "C", "Si", "Si", "Si", "Si", "Si", "Si", "Si", "C", "C", "C", "C", "C", "C", "C", "Si", "Si", "Si", "Si", "Si", "Si", "Si", "C", "C", "C", "C", "C", "C", "C", "Si", "Si", "Si", "Si", "Si", "Si", "Si", "C", "C", "C", "C", "C", "C", "C", "Si", "Si", "Si", "Si", "Si", "Si", "Si", "C", "C", "C", "C", "C", "C", "C", "Ta", "Ta", "Ta", "Ta", "Ta", "Ta", "Ta", "Ta", "Ta", "Ta", "Ta", "Ta", "Ta", "Ta", "Ta", "Ta", "Ta", "Ta", "Ta", "Ta", "Ta", "Ta", "Ta", "Ta", "Ta", "Ta", "Ta", "Ta", "Ta", "Ta", "Ta"], "cartesian_positions_angstrom": [[-1.921, 2.764, -14.854], [-2.68, 7.036, -14.858], [1.339, 3.112, -14.783], [-3.963, 4.712, -14.812], [-0.65, 5.078, -14.813], [-5.938, 6.69, -14.793], [-4.549, 9.043, -14.741], [-0.05, 0.757, -14.736], [-0.115, 3.412, -12.417], [-3.133, 3.463, -12.42], [-4.48, 6.355, -12.413], [-1.467, 6.31, -12.41], [-3.0, 8.975, -12.39], [3.011, 3.461, -12.386], [-6.148, 8.884, -12.37], [-3.059, 5.325, -10.386], [-1.504, 8.012, -10.376], [-0.014, 5.312, -10.37], [-4.589, 8.016, -10.357], [-1.57, 2.647, -10.354], [1.509, 2.663, -10.347], [-0.004, 0.017, -10.344], [-1.532, 6.224, -9.775], [-3.092, 3.549, -9.768], [-4.586, 6.231, -9.771], [-3.051, 8.893, -9.761], [-0.03, 3.542, -9.759], [-6.149, 8.884, -9.754], [3.054, 3.545, -9.753], [-1.535, 6.222, -7.874], [-3.082, 3.554, -7.869], [-4.603, 6.222, -7.87], [-3.066, 8.884, -7.863], [-0.011, 3.55, -7.862], [-6.148, 8.879, -7.858], [3.069, 3.548, -7.857], [-1.544, 4.444, -7.265], [0.0, 7.109, -7.265], [1.53, 4.44, -7.264], [-3.069, 7.108, -7.263], [-0.003, 1.774, -7.261], [-6.144, 7.105, -7.26], [-4.61, 9.766, -7.258], [-0.001, 1.776, -5.348], [-6.148, 7.104, -5.348], [-4.612, 9.768, -5.347], [0.0, 7.105, -5.352], [-3.073, 7.105, -5.35], [1.535, 4.441, -5.351], [-1.54, 4.442, -5.352], [1.538, 0.889, -4.729], [-4.611, 6.216, -4.73], [-3.074, 8.881, -4.729], [-3.076, 3.552, -4.731], [-1.537, 6.216, -4.73], [3.074, 3.553, -4.73], [-0.002, 3.552, -4.73], [1.538, 0.888, -2.832], [-4.614, 6.215, -2.832], [-3.076, 8.879, -2.832], [-3.076, 3.552, -2.832], [-1.538, 6.215, -2.832], [3.076, 3.552, -2.832], [0.0, 3.552, -2.832], [-4.614, 7.991, -2.209], [-3.076, 5.327, -2.209], [-1.538, 7.991, -2.209], [-1.538, 2.664, -2.209], [0.0, 5.327, -2.209], [0.0, 0.0, -2.209], [1.538, 2.664, -2.209], [-4.614, 7.991, -0.315], [-3.076, 5.327, -0.315], [-1.538, 7.991, -0.315], [-1.538, 2.664, -0.315], [0.0, 5.327, -0.315], [0.0, 0.0, -0.315], [1.538, 2.664, -0.315], [1.538, 0.888, 0.315], [-4.614, 6.215, 0.315], [-3.076, 8.879, 0.315], [-3.076, 3.552, 0.315], [-1.538, 6.215, 0.315], [3.076, 3.552, 0.315], [0.0, 3.552, 0.315], [1.538, 0.888, 2.203], [-4.614, 6.215, 2.203], [-3.076, 8.879, 2.203], [-3.076, 3.552, 2.203], [-1.538, 6.215, 2.203], [3.076, 3.552, 2.203], [0.0, 3.552, 2.203], [0.0, 1.776, 2.826], [-6.152, 7.103, 2.826], [-4.614, 9.767, 2.826], [0.0, 7.103, 2.826], [-3.076, 7.103, 2.826], [1.538, 4.44, 2.826], [-1.538, 4.44, 2.826], [-0.0, 1.776, 4.715], [-6.15, 7.103, 4.715], [-4.613, 9.766, 4.715], [0.0, 7.103, 4.715], [-3.074, 7.103, 4.715], [1.538, 4.439, 4.716], [-1.539, 4.438, 4.716], [1.538, 0.887, 5.356], [-4.612, 6.215, 5.358], [-3.074, 8.878, 5.356], [-3.078, 3.551, 5.358], [-1.538, 6.214, 5.358], [3.076, 3.551, 5.355], [-0.001, 3.552, 5.357], [-3.073, 8.877, 7.226], [-4.609, 6.213, 7.227], [1.537, 0.886, 7.225], [-1.536, 6.212, 7.228], [3.071, 3.551, 7.226], [-3.078, 3.548, 7.23], [-0.004, 3.55, 7.229], [-0.002, -0.002, 7.859], [1.534, 2.66, 7.861], [-4.611, 7.989, 7.864], [-1.532, 7.989, 7.867], [-1.542, 2.661, 7.868], [-0.003, 5.326, 7.871], [-3.072, 5.325, 7.872], [-7.69, 7.988, 9.73], [-4.599, 7.992, 9.736], [1.522, 2.656, 9.737], [-1.515, 7.994, 9.74], [-1.558, 2.652, 9.747], [-3.059, 5.329, 9.749], [-0.004, 5.322, 9.752], [1.539, 0.888, 10.372], [3.059, 3.541, 10.376], [-0.024, 3.537, 10.384], [-3.053, 8.887, 10.382], [-3.094, 3.542, 10.399], [-4.586, 6.225, 10.4], [-1.527, 6.218, 10.411], [-4.616, 9.752, 12.051], [-1.589, 4.356, 12.071], [-0.059, 1.677, 12.067], [-6.092, 7.177, 12.066], [0.047, 7.182, 12.082], [1.442, 4.302, 12.088], [-2.963, 7.225, 12.083], [-3.03, 9.876, 14.427], [1.467, 1.592, 14.435], [0.881, 5.928, 14.498], [-2.429, 5.556, 14.491], [2.859, 3.946, 14.486], [-4.422, 7.52, 14.476], [-0.404, 3.611, 14.53], [-1.158, 7.872, 14.546], [-4.055, 5.39, 16.911], [-0.774, 5.734, 16.924], [-5.996, 7.391, 16.881], [-2.733, 7.72, 16.895], [-0.192, 1.416, 16.898], [-4.633, 9.732, 16.883], [-2.108, 3.414, 16.928], [1.167, 3.749, 16.918], [-1.077, 7.899, 19.31], [-2.408, 5.578, 19.323], [-3.023, 9.886, 19.326], [-4.354, 7.555, 19.31], [2.778, 3.903, 19.362], [1.412, 1.563, 19.348], [0.88, 5.914, 19.344], [-0.471, 3.579, 19.361]]}, "structure_relaxed_in_r2scan": {"lattice_angstrom": [[4.614, 2.664, 0.0], [-7.689, 7.991, 0.0], [-3.389, 0.337, 36.555]], "species": ["Ta", "Ta", "Ta", "Ta", "Ta", "Ta", "Ta", "Ta", "Ta", "Ta", "Ta", "Ta", "Ta", "Ta", "Ta", "Si", "Si", "Si", "Si", "Si", "Si", "Si", "C", "C", "C", "C", "C", "C", "C", "Si", "Si", "Si", "Si", "Si", "Si", "Si", "C", "C", "C", "C", "C", "C", "C", "Si", "Si", "Si", "Si", "Si", "Si", "Si", "C", "C", "C", "C", "C", "C", "C", "Si", "Si", "Si", "Si", "Si", "Si", "Si", "C", "C", "C", "C", "C", "C", "C", "Si", "Si", "Si", "Si", "Si", "Si", "Si", "C", "C", "C", "C", "C", "C", "C", "Si", "Si", "Si", "Si", "Si", "Si", "Si", "C", "C", "C", "C", "C", "C", "C", "Si", "Si", "Si", "Si", "Si", "Si", "Si", "C", "C", "C", "C", "C", "C", "C", "Si", "Si", "Si", "Si", "Si", "Si", "Si", "C", "C", "C", "C", "C", "C", "C", "Si", "Si", "Si", "Si", "Si", "Si", "Si", "C", "C", "C", "C", "C", "C", "C", "Ta", "Ta", "Ta", "Ta", "Ta", "Ta", "Ta", "Ta", "Ta", "Ta", "Ta", "Ta", "Ta", "Ta", "Ta", "Ta", "Ta", "Ta", "Ta", "Ta", "Ta", "Ta", "Ta", "Ta", "Ta", "Ta", "Ta", "Ta", "Ta", "Ta", "Ta"], "cartesian_positions_angstrom": [[-1.945, 2.728, -14.836], [-2.684, 7.072, -14.841], [1.33, 3.088, -14.802], [-3.966, 4.736, -14.779], [-0.665, 5.056, -14.781], [-5.951, 6.716, -14.807], [-4.564, 9.05, -14.76], [-0.063, 0.74, -14.754], [-0.097, 3.456, -12.438], [-3.123, 3.499, -12.431], [-4.522, 6.321, -12.436], [-1.511, 6.267, -12.427], [-3.011, 8.958, -12.421], [3.014, 3.484, -12.416], [-6.153, 8.886, -12.397], [-3.06, 5.326, -10.399], [-1.512, 8.003, -10.396], [-0.005, 5.316, -10.396], [-4.595, 8.004, -10.386], [-1.556, 2.655, -10.385], [1.518, 2.663, -10.378], [-0.007, 0.007, -10.378], [-1.529, 6.22, -9.75], [-3.082, 3.55, -9.747], [-4.595, 6.224, -9.751], [-3.06, 8.886, -9.75], [-0.016, 3.546, -9.746], [-6.152, 8.88, -9.752], [3.061, 3.549, -9.747], [-1.534, 6.218, -7.871], [-3.078, 3.552, -7.869], [-4.605, 6.219, -7.87], [-3.069, 8.881, -7.868], [-0.006, 3.55, -7.867], [-6.151, 8.878, -7.868], [3.071, 3.55, -7.867], [-1.54, 4.441, -7.247], [0.002, 7.107, -7.246], [1.534, 4.438, -7.247], [-3.07, 7.106, -7.246], [-0.002, 1.773, -7.248], [-6.146, 7.104, -7.246], [-4.612, 9.765, -7.248], [-0.002, 1.775, -5.352], [-6.15, 7.104, -5.352], [-4.613, 9.766, -5.352], [0.001, 7.105, -5.352], [-3.074, 7.104, -5.352], [1.536, 4.439, -5.352], [-1.539, 4.44, -5.352], [1.538, 0.888, -4.72], [-4.612, 6.216, -4.719], [-3.075, 8.88, -4.719], [-3.076, 3.551, -4.719], [-1.536, 6.216, -4.719], [3.074, 3.55, -4.72], [-0.001, 3.551, -4.72], [1.538, 0.888, -2.832], [-4.614, 6.215, -2.832], [-3.076, 8.879, -2.832], [-3.076, 3.552, -2.832], [-1.538, 6.215, -2.832], [3.076, 3.552, -2.832], [0.0, 3.552, -2.832], [-4.614, 7.991, -2.209], [-3.076, 5.327, -2.209], [-1.538, 7.991, -2.209], [-1.538, 2.664, -2.209], [0.0, 5.327, -2.209], [0.0, 0.0, -2.209], [1.538, 2.664, -2.209], [-4.614, 7.991, -0.315], [-3.076, 5.327, -0.315], [-1.538, 7.991, -0.315], [-1.538, 2.664, -0.315], [0.0, 5.327, -0.315], [0.0, 0.0, -0.315], [1.538, 2.664, -0.315], [1.538, 0.888, 0.315], [-4.614, 6.215, 0.315], [-3.076, 8.879, 0.315], [-3.076, 3.552, 0.315], [-1.538, 6.215, 0.315], [3.076, 3.552, 0.315], [0.0, 3.552, 0.315], [1.538, 0.888, 2.203], [-4.614, 6.215, 2.203], [-3.076, 8.879, 2.203], [-3.076, 3.552, 2.203], [-1.538, 6.215, 2.203], [3.076, 3.552, 2.203], [0.0, 3.552, 2.203], [0.0, 1.776, 2.826], [-6.152, 7.103, 2.826], [-4.614, 9.767, 2.826], [0.0, 7.103, 2.826], [-3.076, 7.103, 2.826], [1.538, 4.44, 2.826], [-1.538, 4.44, 2.826], [0.001, 1.774, 4.72], [-6.15, 7.103, 4.718], [-4.613, 9.766, 4.719], [0.002, 7.102, 4.718], [-3.074, 7.102, 4.718], [1.538, 4.438, 4.719], [-1.537, 4.438, 4.719], [1.539, 0.886, 5.357], [-4.612, 6.215, 5.354], [-3.074, 8.878, 5.355], [-3.075, 3.55, 5.356], [-1.536, 6.215, 5.354], [3.076, 3.55, 5.358], [0.0, 3.55, 5.357], [-3.071, 8.878, 7.239], [-4.608, 6.214, 7.237], [1.54, 0.887, 7.243], [-1.534, 6.213, 7.238], [3.075, 3.55, 7.244], [-3.075, 3.549, 7.241], [-0.001, 3.548, 7.243], [0.002, -0.003, 7.868], [1.537, 2.661, 7.871], [-4.608, 7.989, 7.867], [-1.532, 7.99, 7.864], [-1.539, 2.661, 7.871], [0.001, 5.325, 7.867], [-3.072, 5.327, 7.864], [-7.686, 7.983, 9.755], [-4.596, 7.986, 9.754], [1.53, 2.654, 9.761], [-1.514, 7.988, 9.75], [-1.548, 2.654, 9.762], [-3.06, 5.323, 9.753], [-0.001, 5.32, 9.757], [1.547, 0.883, 10.392], [3.069, 3.543, 10.391], [-0.014, 3.543, 10.396], [-3.053, 8.879, 10.4], [-3.088, 3.546, 10.394], [-4.592, 6.218, 10.404], [-1.53, 6.215, 10.4], [-4.628, 9.763, 12.022], [-1.556, 4.386, 12.039], [-0.052, 1.71, 12.026], [-6.12, 7.162, 12.033], [0.042, 7.148, 12.04], [1.476, 4.36, 12.035], [-3.006, 7.176, 12.04], [-3.037, 9.899, 14.406], [1.47, 1.608, 14.414], [0.844, 5.918, 14.44], [-2.432, 5.578, 14.438], [2.863, 3.96, 14.474], [-4.425, 7.543, 14.45], [-0.42, 3.592, 14.528], [-1.161, 7.908, 14.497], [-4.075, 5.391, 16.892], [-0.789, 5.743, 16.904], [-5.998, 7.396, 16.84], [-2.742, 7.717, 16.865], [-0.196, 1.444, 16.858], [-4.636, 9.75, 16.843], [-2.112, 3.43, 16.92], [1.163, 3.771, 16.897], [-1.09, 7.913, 19.304], [-2.417, 5.598, 19.309], [-3.034, 9.889, 19.296], [-4.373, 7.564, 19.286], [2.757, 3.895, 19.332], [1.404, 1.546, 19.328], [0.867, 5.93, 19.329], [-0.494, 3.584, 19.342]]}}], "notes_on_the_results": {"notes": ["the chemical potentials given are in the middle of the range that the two crystals allow; the search could add or remove atoms at those, as if from a reservoir, and the interface energy includes what that gained; had the two crystals been their only source, with pure elements left over, the same cells would give about 1.1 J/m², or less if those elements reacted in turn"]}, "run_times": ["structure search with the learned potential PET-MAD, 4 runs (63 to 190 atoms): 294 to 1,097 s each on 16 vCPUs (AMD EPYC).", "r²SCAN relaxation in our DFT code, 2 runs (172 to 190 atoms): 251 to 432 s each on 16 vCPUs (Intel Xeon).", "r²SCAN single point in our DFT code (190 atoms): 847 s on 16 vCPUs (Intel Xeon).", "r²SCAN single point in our DFT code (172 atoms): 166 s on 16 vCPUs (AMD EPYC)."]}